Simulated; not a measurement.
{"formula": "ZnIn2Se2S2", "space_group": "P1", "property": "point defect", "of": {"defect": "Mg on In's site", "site": ["In", "1a", 0.5019, 0.4864, 0.0034]}, "method": {"name": "HSE06 supercell at one k-point, with the atoms held where r²SCAN+rVV10 left them after a search in PBEsol, and corrected for its size", "program": "VASP 6.6.1, with our DFT code for the band gap and the permittivities, and pydefect 0.10.1 for the correction", "known_error": "Only two deep acceptors' levels were checked, which were 0.06 and 0.13 eV deeper than measured; it binds localised holes less deeply than our study in r²SCAN, by up to 2 eV in the widest gaps."}, "notes": ["Charges from +1 to −1 were calculated, in a supercell of 49 atoms whose images lie 10.5 Å apart. There, at one mean-value k-point, away from Γ, VASP relaxed eleven defect structures with PBEsol, and then, with r²SCAN+rVV10, the best at each charge that the defect held. A relaxation stops, often at its first step in the second functional, once it is predicted to gain under 4 meV more in the first or 8 meV in the second, and that gain is counted. One that runs out of steps may have up to 50 meV left. The size correction (after Kumagai and Oba) uses a static permittivity of 9.3 to 10.2 by axis. Of two sites it is on the one that is lowest at a charge of −1, by 0.01 eV in PBEsol. Its other charges were started only there, and on another site its levels may differ.", "Only the nearest neighbours are listed, so longer bonds may be left out.", "The remaining notes are on the crystal's structure and ground state.", "The gap in r²SCAN+rVV10 is typically 20 to 30% too narrow, by our tests."], "caution": "Some of these results are doubtful; see the notes after them.", "values": {"host_band_gap_eV": 2.18, "stable_charges": [0, -1], "further_charges_may_be_stable": true, "transition_levels": [{"charges": "0/-1", "above_valence_band_eV": null, "below_conduction_band_eV": null}]}, "structure": {"cell": {"a": 5.554, "b": 5.603, "c": 6.878, "alpha": 113.34, "beta": 113.83, "gamma": 89.97}, "sites": [["Zn", "1a", 0, 0, 0], ["In", "1a", 0.5019, 0.4864, 0.0034], ["In", "1a", 0.7421, 0.2404, 0.5018], ["Se", "1a", 0.1322, 0.6447, 0.7328], ["Se", "1a", 0.9236, 0.8591, 0.2698], ["S", "1a", 0.3499, 0.3689, 0.2528], ["S", "1a", 0.6189, 0.0925, 0.7507]], "relaxed_in": "r²SCAN+rVV10", "starting_structure": "a calculated one from the Open Quantum Materials Database"}, "ground_state": {"method": "r²SCAN+rVV10", "program": "our DFT code", "energy_above_hull_meV_per_atom": 18, "magnetic_order": "none"}, "notes_on_the_results": {"notes": ["VASP then ran HSE06 on two of the defect's structures and on the perfect cell, with the atoms held. Those are the states that were stable in r²SCAN or might become so, and the hybrid hasn't tested any other charge. The valence-band top is the perfect cell's highest level, moved by r²SCAN's step from its k-point to the true top, and the gap of 2.2 eV is HSE06's by our DFT code.", "As the Fermi level rises through the gap, the defect's charge goes from 0 to −1. (0/−1) isn't settled: at a charge of 0, the study in r²SCAN, with self-interaction taken out, traps its hole, and the hybrid binds it less than that study does, and by under 0.6 eV if at all, on a structure from that study. It isn't known whether the defect can turn positive.", "Counting from the valence-band top, the study from r²SCAN+rVV10's energies, in the same gap, has (0/−1) at 0.45 eV. That study's energy at a charge of 0 isn't plain r²SCAN's, whose self-interaction tends to spread a carrier. The trapped hole's energy is taken from its orbital, as calculated in the same structure without that carrier.", "At a charge of −1, it has 2 S at 2.42 Å and 2 Se at 2.56 Å, where In had 2 S at 2.48 Å and 2 Se at 2.59 Å.", "With self-interaction taken out, the study in r²SCAN traps a hole 0.45 eV from the valence-band top, at a charge of 0. Methods can differ by half an eV or more on such a carrier, even on one structure.", "These further numbers aren't settled. A state at a charge of 0 isn't counted, since a carrier is bound less than in r²SCAN with its self-interaction taken out. If it is counted, then by HSE06's own states, at 0 and −1, (0/−1) lies 0.19 eV above the valence-band top.", "No starting structure put a second hole into the first one's distortion, so a state with two may lie lower than any here, which would deepen its level or add one."]}, "run_times": {"this_property": ["Our DFT code, r²SCAN single point (7 atoms, 4×4×4 k-mesh): 13 s on 4 vCPUs (AMD EPYC).", "Our DFT code, r²SCAN single point (7 atoms, 294 k-points): 16 s on 16 vCPUs (AMD EPYC).", "Our DFT code, r²SCAN single point with band energies (7 atoms, 4×4×4 k-mesh, bands at 202 k-points): 14 s on 16 vCPUs (AMD EPYC).", "Our DFT code, r²SCAN single point with band energies (7 atoms, 4×4×4 k-mesh, bands at 7 k-points): 12 s on 4 vCPUs (AMD EPYC).", "Our DFT code, HSE06 single point (7 atoms, 4×4×4 k-mesh): 50 s on 16 vCPUs (AMD EPYC).", "Our DFT code, r²SCAN single point with band energies (7 atoms, 150 k-points, bands at 4 k-points): 27 s on 4 vCPUs (Intel Xeon).", "Our DFT code, r²SCAN DFPT Γ-point phonons, permittivity and Born charges with their ground state (7 atoms, 96 k-points, 294-point k-mesh for the density and further k-points of its own for the field's response): 85 s on 16 vCPUs (AMD EPYC).", "pydefect, finite-size charge corrections, 18 runs: 2 to 4 s each on 4 vCPUs, summing to 44 s.", "Its runs, timed or not, include those on the perfect crystal, and the semilocal search for the defect's structures."]}}